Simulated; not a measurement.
{"formula": "Li2AgSb", "space_group": "F-43m", "property": "Raman spectrum", "method": {"name": "harmonic modes at Γ, from force constants, Born charges and Raman tensors by perturbation theory in r²SCAN, with Placzek's formula for a powder's areas at 532 nm and 300 K, off resonance", "program": "The DFT code, with our own scripts for the modes, their symmetries and their areas", "known_error": "In our tests on 40 insulators, half of 110 measured Raman lines were met within 1.4%, and nine in ten within 7%."}, "notes": ["Strongest means of largest area. Widths aren't calculated, and a narrow line may stand taller.", "Only a few kinds of bond are examined in naming a mode's motion, so it may also stretch others.", "Polar modes are given at their transverse frequencies, with only the Raman area that is scattered within about 15 cm⁻¹ of those. Their longitudinal and oblique waves scatter at other frequencies, and are left out of the lines, the total and the shares.", "Stability away from Γ wasn't calculated.", "The values leave out spin–orbit coupling.", "The remaining notes are on the crystal's structure and ground state.", "With spin–orbit coupling a gap in r²SCAN is usually too narrow, so it needn't be nearer the real one than the gap without."], "caution": "Some of these results are doubtful; see the notes after them.", "structure": {"cell": {"a": 6.615}, "sites": [["Li", "4a", 0, 0, 0], ["Li", "4c", 0.25, 0.25, 0.25], ["Ag", "4b", 0.5, 0.5, 0.5], ["Sb", "4d", 0.75, 0.75, 0.75]], "relaxed_in": "r²SCAN", "starting_structure": "a measured one from the Crystallography Open Database"}, "values": {"lines_allowed_by_symmetry": 3, "strongest_line_cm-1": null, "strongest_line_percent_of_area": null, "strongest_line_efficiency_1e-9_per_cm_per_sr": null, "total_efficiency_1e-9_per_cm_per_sr": null, "lines": [{"frequency_cm-1": 107, "symmetry": "T2", "area_percent_of_strongest": null, "kinetic_energy_and_motion": "Ag 54%, Sb 45%; stretches Ag–Sb"}, {"frequency_cm-1": 193, "symmetry": "T2", "area_percent_of_strongest": null, "kinetic_energy_and_motion": "Li 95%; stretches Li–Sb"}, {"frequency_cm-1": 304, "symmetry": "T2", "area_percent_of_strongest": null, "kinetic_energy_and_motion": "Li 99%; stretches Li–Sb"}], "optical_modes_by_where_symmetry_allows_them": {"Raman and infrared": "3T2"}, "mean_electronic_permittivity": 15.43}, "ground_state": {"method": "r²SCAN", "program": "dft", "energy_above_hull_meV_per_atom": 0, "magnetic_order": "none"}, "notes_on_the_results": {"notes": ["In r²SCAN the least direct gap is only 0.66 eV, under our limit of 0.7 eV, below which a response of third order depends strongly on the gap, and may not be converged. So the lines' areas are unsettled, and nothing that rests on them counts as a value.", "By the unsettled areas, the line of largest area, at 304 cm⁻¹ and of symmetry T2, has an efficiency of 21283 × 10⁻⁹ per cm and steradian, and 49% of the area of all the transverse lines. Together, they have 43271 × 10⁻⁹ per cm and steradian.", "The line at 107 cm⁻¹ is 72% as strong as the strongest, so the calculation's error could make them change places.", "For the three strongest lines by the unsettled areas, the sites with at least 15% of the kinetic energy are: Li1 (72%) and Li2 (26%) in the T2 line at 304 cm⁻¹; Ag (54%) and Sb (45%) in the T2 line at 107 cm⁻¹; Li2 (71%) and Li1 (24%) in the T2 line at 193 cm⁻¹. An element's sites are numbered in the structure's order.", "With a least direct gap of only 0.66 eV in r²SCAN, the Raman strengths are rough, and in our test a gap of 1.2 eV gave ZnO the wrong strongest line. They grow fast as a gap narrows, so any error in the gap shows in them, and a laser of 2.33 eV that is near the real gap, or above it, gives other strengths, by resonance.", "The remaining notes are on the crystal's structure and ground state.", "Learned potentials relaxed some other structures of this formula and put them higher, and DFT didn't calculate them, so one may still be lower.", "Without spin–orbit coupling, a narrow gap in r²SCAN of a compound of Sb, Te, Hg or Tl can be too wide as well as too narrow."]}, "run_times": {"this_property": ["r²SCAN DFPT Γ-point phonons, permittivity and Born charges with their ground state (4 atoms, 8×8×8 k-mesh, further k-points of its own for the field's response): 30 s on 4 vCPUs (AMD EPYC).", "r²SCAN DFPT Raman tensors and χ⁽²⁾ with their ground state (4 atoms, 5×5×5 k-mesh, 9×9×9 k-mesh for the density and further k-points of its own for the field's response): 50 s on 16 vCPUs (AMD EPYC).", "Together these used 15 vCPU-minutes."]}}